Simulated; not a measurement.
{"formula": "Ga2Te2S", "space_group": "Cc", "property": "lattice thermal conductivity", "of": {"temperature_K": 300}, "method": {"name": "the phonons' Boltzmann equation with three-phonon, four-phonon and isotope scattering, and wave-like tunnelling between branches, on forces from r²SCAN+rVV10", "program": "The DFT code, phono3py 4.13 and FourPhonon 1.3, with our own scripts for the force constants", "known_error": "In our test of r²SCAN near 300 K on 44 crystals that are bonded in three dimensions, it lay typically 13% above single crystals' measured values and 50% above polycrystals', and one in ten was off by a factor of 2."}, "notes": ["Te and S are ordered here on sites with like surroundings, over which a real sample may mix them at random. The conductivity is the ordered model's. Scattering by disorder is left out, so the disordered alloy's may be several times lower, above all where it mixes unlike masses.", "The conductivity is a mean over directions, for the perfect lattice as it is at 0 K, whether or not that survives to this temperature.", "The force constants were fitted to the forces in 142 randomly displaced supercells, with Born charges found by perturbation theory with r²SCAN.", "The strongest bonds set the cubic forces' share, which says little of a loosely held atom.", "The carriers' medians are weighted by the heat that each mode carries, and that of the free path needn't be the product of the other two. These medians follow whichever modes still carry the heat, so more scattering can raise them.", "Branches are counted from the lowest at each wavevector.", "The phonons' mesh has 810 wavevectors, and a listed mode's share of the heat is that of all its equivalent wavevectors together. The modes nearest Γ also stand for the longer waves that the mesh misses, so their shares, and those of the lowest frequencies, depend on the mesh. The four-phonon rates are sampled at random, so the lifetime and share of a mode that is scattered mostly that way can be far off.", "Tunnelling between branches is in the conductivity, and is left out of the shares of the heat and of the medians.", "An element's sites are numbered in the order in which the structure lists them.", "Wavevectors q are in the reciprocal axes of the conventional cell.", "The values leave out spin–orbit coupling.", "The remaining notes are on the crystal's structure and ground state.", "The gap in r²SCAN+rVV10 is typically 20 to 30% too narrow, by our tests.", "With spin–orbit coupling a gap in r²SCAN+rVV10 is usually too narrow, so it needn't be nearer the real one than the gap without."], "structure": {"cell": {"a": 12.02, "b": 7.522, "c": 7.362, "beta": 120.33}, "sites": [["Ga", "4a", 0, 0.0523, 0], ["Ga", "4a", 0.1761, 0.4029, 0.5117], ["Te", "4a", 0.0285, 0.3959, 0.1026], ["Te", "4a", 0.2111, 0.1152, 0.7153], ["S", "4a", 0.3703, 0.4449, 0.1327]], "relaxed_in": "r²SCAN+rVV10", "starting_structure": "a calculated one from the Open Quantum Materials Database"}, "values": {"conductivity_W_per_m_K": 2.1, "conductivity_by_axis_W_per_m_K": {"a": 1.9, "b": 1.7, "c": 2.6}, "principal_conductivities_W_per_m_K": [1.7, 1.9, 2.8], "isotopically_pure_conductivity_W_per_m_K": 2.2, "conductivity_in_100_nm_grains_W_per_m_K": 1.3, "conductivity_by_axis_within_one_100_nm_grain_W_per_m_K": {"a": 1.2, "b": 1.0, "c": 1.7}, "frequency_below_which_heat_is_carried_in_100_nm_grains_cm-1": {"50%": 35, "90%": 93}, "percent_of_heat_by_the_lowest_three_branches_in_100_nm_grains": 61, "lattice_thermal_diffusivity_mm2_per_s": 1.6, "isochoric_heat_capacity_MJ_per_m3_K": 1.36, "heat_carriers": {"median_free_path_nm": 57, "median_speed_km_per_s": 1.6, "median_lifetime_ps": 33, "percent_of_heat_capacity_that_carries_half_the_heat": 0.66}, "frequency_below_which_heat_is_carried_cm-1": {"50%": 26, "90%": 74}, "percent_of_heat_by_frequency_cm-1": {"0 to 20": 31, "20 to 40": 41, "40 to 60": 9, "60 to 80": 10, "80 to 100": 3, "100 to 120": 2, "over 120": 3}, "percent_of_heat_by_branch": {"1": 24, "2": 29, "3": 21, "4": 2, "5": 3, "6": 3, "7 to 30": 17}, "modes_that_carry_the_most_heat": [{"branch": 3, "at": "q = (1/5, 0, −1/9)", "equivalent_wavevectors": 2, "frequency_cm-1": 19, "speed_km_per_s": 3.1, "lifetime_ps": 89, "percent_of_heat": 2.8}, {"branch": 3, "at": "q = (1/5, 1/9, −1/9)", "equivalent_wavevectors": 4, "frequency_cm-1": 24, "speed_km_per_s": 3.1, "lifetime_ps": 50, "percent_of_heat": 2.6}, {"branch": 3, "at": "q = (1/5, 0, 0)", "equivalent_wavevectors": 2, "frequency_cm-1": 22, "speed_km_per_s": 3.5, "lifetime_ps": 62, "percent_of_heat": 2.5}, {"branch": 3, "at": "q = (1/5, 1/9, 0)", "equivalent_wavevectors": 4, "frequency_cm-1": 27, "speed_km_per_s": 3.3, "lifetime_ps": 38, "percent_of_heat": 2.3}, {"branch": 2, "at": "q = (0, 0, 1/9)", "equivalent_wavevectors": 2, "frequency_cm-1": 13, "speed_km_per_s": 2.1, "lifetime_ps": 140, "percent_of_heat": 2.1}, {"branch": 3, "at": "q = (0, 0, 1/9)", "equivalent_wavevectors": 2, "frequency_cm-1": 22, "speed_km_per_s": 3.5, "lifetime_ps": 48, "percent_of_heat": 1.9}, {"branch": 2, "at": "q = (0, 1/9, 1/9)", "equivalent_wavevectors": 4, "frequency_cm-1": 14, "speed_km_per_s": 1.8, "lifetime_ps": 100, "percent_of_heat": 1.9}, {"branch": 1, "at": "q = (1/5, 0, 0)", "equivalent_wavevectors": 2, "frequency_cm-1": 11, "speed_km_per_s": 1.8, "lifetime_ps": 170, "percent_of_heat": 1.9}], "heat_capacity_weighted_anharmonic_linewidth_percent_of_frequency": 1.7, "cubic_forces_at_classical_thermal_displacements_percent_of_harmonic": 19, "four_phonon_percent_of_heat_carrying_phonons_scattering": 22, "tunnelling_percent_of_conductivity": 3}, "ground_state": {"method": "r²SCAN+rVV10", "program": "dft", "energy_above_hull_meV_per_atom": 52, "magnetic_order": "none"}, "notes_on_the_results": {"notes": ["The direction of the lowest principal value lies along b.", "The conductivity would be 35% higher without four-phonon scattering, and 1% lower in the relaxation-time approximation.", "Our own correction for the longest sound waves, which phono3py's mesh samples poorly, gives 15% of the conductivity.", "The grains' walls are taken to scatter every phonon. The conductivity in grains includes 0.07 W/(m K) of tunnelling, which was calculated again with the walls' scattering added to the modes' widths. The values by axis within one grain include tunnelling.", "By the fitted force constants, the lowest optical mode at Γ is 45 cm⁻¹, with 86% of its kinetic energy on Te (72% on Te2 and 14% on Te1) and 12% on Ga; and the lowest mode of the waves that double the cell, at q = (1/2, 1/2, 0), is 32 cm⁻¹, with 52% of its kinetic energy on Te (26% on Te2 and 25% on Te1), 38% on Ga (19% on Ga1 and 19% on Ga2) and 10% on S. Under 40 cm⁻¹ the fit can be off by tens of cm⁻¹, and can hide a weak instability. A mode can be low because its atoms are heavy, so these shares needn't show which atom is held most loosely.", "A separate calculation of its harmonic spectrum, by frozen waves, found no imaginary mode at its own wavevectors.", "The remaining notes are on the crystal's structure and ground state.", "Another structure of this formula, one from OQMD in space group Cc too but with its atoms arranged differently, lies 19 meV per atom below the crystal."]}, "run_times": {"this_property": ["Drawing of randomly displaced supercells: 1 s on 4 vCPUs (Intel Xeon).", "r²SCAN+rVV10 single point, 146 runs: from 6 s (30 atoms, 12 k-points) to 40 s (50 atoms, 6 k-points) on 16 vCPUs, summing to 33 min.", "r²SCAN DFPT permittivity and Born charges with their ground state (10 atoms, 80 k-points, further k-points of its own for the field's response): 74 s on 16 vCPUs (AMD EPYC).", "phono3py and FourPhonon, phonon Boltzmann transport with three-phonon scattering and randomly sampled four-phonon processes, after a fit of force constants to given forces (10 atoms, 810 three-phonon q-points): 5.4 min on 16 vCPUs (AMD EPYC).", "Together these used 11 vCPU-hours."]}}